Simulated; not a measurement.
{"formula": "ErNiGa", "space_group": "Pnma", "property": "plasma frequency and Fermi velocity", "method": {"name": "r²SCAN", "program": "Our DFT code and BoltzTraP2 26.3.1", "known_error": "In our tests on 28 metals, its plasma frequencies missed the measured ones by 13% in the median and were mostly too high, most of all in the magnets Fe and FeSn, at 1.7 and 2.6 times the measured."}, "notes": ["BoltzTraP2 interpolated the bands from 1127 irreducible k-points. The sums over the Fermi surface are at 300 K, without spin–orbit coupling. The plasma frequency is Drude's, unscreened. All electrons are taken to have one mean free path λ, which isn't calculated. Correlations that make electrons heavier are left out.", "The remaining notes are on the crystal's structure and ground state.", "Er is calculated as trivalent, with its 4f electrons held in the core, so their moment and levels are left out. Its PAW file is pslibrary's, regenerated with an added f projector that was set by agreement with VASP."], "caution": "The crystal's structure or ground state is in some doubt; see the notes after the results.", "values": {"plasma_frequency_eV": 3.62, "rms_fermi_velocity_1e5_m_per_s": 3.99, "resistivity_times_mean_free_path_1e-16_ohm_m2": 15.8, "lowest_plasma_frequency_eV": 2.9, "highest_plasma_frequency_eV": 4.18, "resistivity_times_mean_free_path_along_best_axis_1e-16_ohm_m2": 12.3, "resistivity_times_mean_free_path_along_worst_axis_1e-16_ohm_m2": 24.3}, "structure": {"cell": {"a": 6.76, "b": 4.243, "c": 7.203}, "sites": [["Er", "4c", 0.0175, 0.25, 0.1967], ["Ni", "4c", 0.2915, 0.25, 0.9066], ["Ga", "4c", 0.1779, 0.25, 0.5788]], "relaxed_in": "r²SCAN", "starting_structure": "a calculated one from the Materials Project"}, "ground_state": {"method": "r²SCAN", "program": "our DFT code", "energy_above_hull_meV_per_atom": 0, "magnetic_order_without_4f_moments": "none"}, "notes_on_the_results": {"notes": ["The plasma frequency is 4.18 eV along b, 3.68 along a and 2.90 along c, with a root mean square of 3.62. On their own k-mesh, these sums have 0.54 states per eV and atom at the Fermi level.", "The resistivity times λ is 12.3 × 10⁻¹⁶ Ω m² along b, 14.8 along a and 24.3 along c, with a harmonic mean of 15.8.", "The remaining notes are on the crystal's structure and ground state.", "Learned potentials relaxed some other structures of this formula and put them higher, and DFT didn't calculate them, so one may still be lower."]}, "run_times": {"this_property": ["Our DFT code, r²SCAN single point with band energies, 7 runs (12 atoms, 224 k-points): from 12 s (bands at 75 k-points) to 52 s (bands at 1,127 k-points) on 16 vCPUs (AMD EPYC), summing to 2.8 min.", "BoltzTraP2, band interpolation and Boltzmann transport, 4 runs (12 atoms): from 4 s (8 bands, 184 irreducible k-points) to 9 s (10 bands, 1,127 irreducible k-points) on 4 vCPUs (AMD EPYC), summing to 24 s.", "Together these used 46 vCPU-minutes."]}}